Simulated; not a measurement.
{"material": "amorphous SiO₂/largely crystalline HfO₂ with an oxide layer of 75% Mo and 25% Pb", "family": "dipole layers between amorphous silica and largely crystalline hafnia", "design": {"dopant": "Mo", "codopant": "Pb", "share": 25}, "added_cations_1e14_per_cm2": {"Mo": 5.44, "Pb": 1.81}, "method": "Learned potentials made this structure. NEP89 quenched the two films, and PET-MAD relaxed them, and then, with every mass set to 25 u, melted the middle of the stack at 5000 K, held it at 3200 K for 4.5 ps, cooled it to 1400 K in 9 ps and then to 100 K, and relaxed it. r²SCAN at 500 eV (PAW, Γ point, dipole correction) then relaxed it for up to 12 steps, towards 0.12 eV/Å. Atoms tagged 0 stayed where the potentials put them, and those tagged 2 moved as one body. The undoped stacks' and crystalline oxides' values were calculated beforehand in the DFT code, with the same PAW files. A threshold shift is the vacuum step of a blank, which is the same stack with a layer of HfO₂, less this stack's.", "check_against_measurements": "This method missed its check: for six elements, differences between mean shifts were 0.32 V off, where 0.25 was allowed and predicting no change gives 0.44. That supports a large change's direction, and not its size. The other quantities are unchecked. No measured shift was compared for Mo. No measured shift was compared for Pb.", "limits": "There is no silicon channel, gate metal or fixed charge, and the layer was put at the interface by hand. The potentials have no explicit long-range electrostatics. PET-MAD's energies favour large dipoles more than r²SCAN's do, so it probably exaggerates differences between layers. The slab's free faces can set its gap. The melt's height is fixed by an assumed volume for each oxide, which the added thickness mostly repeats.", "note": "This is one small glass. Its step scatters from glass to glass by 0.6 to 1.2 V, depending on the layer, so only the mean of many is a prediction. A state's shares are as the DFT code divides it among the atoms, and another division would give other shares.", "zero_of_the_shifts": "The blank only adds HfO₂ to HfO₂, which should shift nothing, yet its vacuum step lies 0.26 ± 0.05 V from that of the stack with no layer, for an unknown cause. So the zero of these shifts is unsure by about that much, and those from the blank were mostly more negative than the measured ones.", "threshold_shift_of_all_cells_V": {"mean": -0.467, "standard_error": 0.072, "cells": 124, "mean_from_the_stack_with_no_layer": -0.209}, "r2SCAN": {"vacuum_step_hafnia_less_silica_eV": -1.343, "slab_gap_eV": 2.44, "highest_filled_state_shares": {"Si": 0.0, "O": 0.95, "Hf": 0.05, "Mo": 0.0, "Pb": 0.0}, "lowest_empty_state_shares": {"Si": 0.0, "O": 0.39, "Hf": 0.03, "Mo": 0.58, "Pb": 0.0}, "threshold_shift_V": -0.052, "largest_force_left_eV_per_angstrom": 0.895, "dopants": {"Mo": {"effective_coordination_number": 3.85, "oxygen_bond_angstrom": 1.786, "share_of_its_oxygens_on_Si": 0.04, "share_of_its_oxygens_on_Hf": 0.48}, "Pb": {"effective_coordination_number": 2.56, "oxygen_bond_angstrom": 2.317, "share_of_its_oxygens_on_Si": 0.6, "share_of_its_oxygens_on_Hf": 0.0}}, "Si_O_Si_bridges": 47, "oxygens_on_one_Si": 3, "O_O_bonds": 0}, "structure_from_the_learned_potentials": {"cell_angstrom": [10.5, 10.5, 30.0], "elements": "Si O O Si O O O O O O O O O O Si O O O O Si O Si O Si O O O Si O O Si O Si Si O O O O O Si O O Si Si Si Si Si O O O O O O Si Si O O O Si Si Si Si O O O O O O Si Si O O O O Hf O O Hf Hf O O Hf O O O O O Hf Hf O O Hf Hf O O Hf O O O O O Hf O O O Hf Hf Hf O O Hf O O O Hf O O O O O O O O Hf O Hf Hf Hf Hf O O O O O O O O Hf Hf Hf Hf O O O O O O O O O Mo O Mo O O O O O O Mo O Mo Mo Mo Pb O O O O O O Pb", "tags": "1001111100110100100000001010110110011001000101000001100100111100111110012212212222211111122211212111212122211212122211221122112121112212122211111111111111111111111111111111", "positions_angstrom": [[5.191, 5.158, 9.612], [6.033, 1.217, 6.057], [3.886, 8.082, 8.373], [3.141, 4.37, 11.578], [1.845, 0.715, 12.107], [0.038, 6.538, 11.383], [9.887, 0.838, 9.593], [6.402, 4.248, 10.19], [4.447, 2.524, 7.784], [1.002, 2.716, 5.021], [3.771, 4.468, 10.048], [7.991, 2.269, 11.047], [8.086, 0.843, 7.743], [1.324, 7.907, 9.413], [3.244, 1.565, 8.314], [6.092, 9.52, 7.59], [1.594, 4.73, 11.651], [9.304, 9.105, 7.792], [6.905, 5.936, 5.786], [1.547, 9.244, 5.624], [5.449, 5.414, 8.036], [9.769, 4.477, 8.253], [0.288, 3.91, 7.153], [2.596, 6.413, 5.747], [6.707, 9.972, 12.401], [10.462, 9.365, 5.345], [8.108, 9.505, 9.972], [6.982, 0.121, 6.76], [3.999, 5.482, 12.449], [5.152, 6.59, 10.418], [2.14, 1.703, 5.635], [0.009, 3.022, 11.064], [4.184, 6.925, 11.707], [4.805, 9.402, 8.56], [7.857, 9.764, 5.691], [8.673, 3.471, 8.92], [2.67, 7.44, 11.471], [8.753, 5.523, 7.563], [1.642, 5.239, 5.149], [3.136, 1.44, 11.482], [5.622, 3.816, 5.885], [9.032, 7.354, 5.728], [8.516, 5.862, 5.999], [9.553, 1.741, 10.926], [4.952, 2.414, 6.233], [0.564, 10.365, 12.501], [9.152, 8.893, 6.157], [4.192, 6.049, 5.728], [2.104, 0.169, 5.083], [2.278, 7.878, 5.042], [9.487, 4.816, 5.138], [2.919, 1.694, 9.894], [0.482, 8.96, 11.705], [5.515, 5.344, 6.4], [2.284, 7.912, 8.125], [5.29, 9.466, 10.09], [2.138, 6.531, 7.302], [2.01, 1.713, 7.271], [8.859, 10.318, 8.812], [1.153, 7.626, 10.992], [0.042, 4.781, 10.992], [7.927, 3.754, 10.348], [3.814, 0.082, 8.151], [1.738, 9.137, 7.228], [0.248, 5.04, 9.383], [9.723, 0.713, 12.21], [8.814, 4.85, 11.168], [4.352, 0.458, 11.945], [5.297, 9.652, 11.686], [0.465, 4.179, 5.563], [3.65, 2.209, 5.286], [4.87, 8.226, 12.379], [7.314, 10.118, 24.913], [2.066, 3.107, 24.93], [4.825, 6.85, 19.695], [2.066, 10.112, 24.918], [4.509, 6.604, 24.979], [1.984, 8.214, 20.811], [5.938, 3.107, 23.439], [9.753, 3.111, 24.976], [7.313, 3.114, 24.906], [0.693, 10.112, 23.447], [9.755, 6.614, 24.97], [1.167, 8.67, 18.932], [9.673, 1.774, 15.449], [6.246, 10.194, 21.298], [6.308, 3.03, 21.23], [4.734, 3.044, 19.596], [7.728, 8.161, 20.892], [2.066, 6.614, 24.929], [4.51, 3.102, 24.974], [0.695, 3.113, 23.456], [7.188, 4.941, 20.819], [5.172, 4.918, 20.049], [10.079, 4.862, 23.161], [4.984, 10.054, 19.669], [2.102, 8.36, 22.967], [8.713, 3.793, 20.41], [2.912, 5.358, 16.885], [2.859, 6.705, 19.455], [7.35, 8.361, 22.962], [1.648, 6.692, 17.757], [10.077, 8.363, 23.155], [0.867, 6.658, 21.354], [2.105, 4.864, 22.974], [8.608, 8.362, 24.544], [3.358, 1.354, 24.552], [10.365, 4.959, 20.595], [8.748, 6.416, 21.016], [7.352, 4.87, 22.958], [9.886, 10.151, 19.292], [4.509, 10.104, 24.977], [8.589, 1.086, 19.149], [9.755, 10.112, 24.97], [8.605, 1.362, 24.541], [7.349, 1.363, 22.955], [0.531, 10.053, 14.113], [8.783, 9.87, 20.989], [10.078, 1.365, 23.157], [4.822, 1.355, 23.155], [0.992, 10.061, 21.254], [8.244, 6.663, 16.468], [4.827, 4.858, 23.164], [3.358, 8.354, 24.552], [6.388, 8.608, 16.644], [2.223, 10.193, 17.874], [8.605, 4.862, 24.544], [7.47, 1.308, 20.75], [5.94, 10.108, 23.444], [0.718, 3.168, 21.259], [6.233, 8.425, 19.345], [0.283, 6.486, 16.301], [2.102, 1.367, 22.967], [4.826, 8.356, 23.161], [0.496, 5.431, 18.832], [7.315, 6.613, 24.923], [0.872, 3.727, 16.092], [0.696, 6.613, 23.452], [5.944, 6.608, 23.449], [3.361, 4.855, 24.557], [1.822, 1.518, 20.797], [4.322, 9.801, 17.738], [8.675, 8.406, 18.689], [5.881, 4.986, 15.208], [3.127, 0.311, 19.628], [5.877, 1.371, 19.359], [3.758, 3.37, 15.566], [2.952, 3.008, 18.313], [2.192, 1.2, 16.42], [8.749, 4.193, 17.148], [7.407, 7.431, 17.744], [10.426, 10.019, 17.066], [4.808, 5.128, 16.496], [3.429, 2.875, 12.158], [9.184, 4.8, 14.459], [3.463, 2.582, 20.929], [6.137, 6.787, 21.361], [8.248, 10.025, 15.05], [3.978, 8.535, 20.656], [9.799, 4.921, 16.031], [4.398, 7.095, 15.267], [4.543, 8.605, 16.11], [9.852, 0.101, 15.453], [2.423, 2.983, 16.62], [6.51, 0.839, 14.067], [7.277, 6.086, 18.943], [5.354, 3.919, 17.647], [2.642, 8.422, 16.726], [4.669, 9.847, 14.908], [0.878, 0.977, 19.005], [5.211, 6.663, 17.63], [8.302, 8.09, 11.535]]}, "structure_after_r2SCAN": {"cell_angstrom": [10.5, 10.5, 30.0], "elements": "Si O O Si O O O O O O O O O O Si O O O O Si O Si O Si O O O Si O O Si O Si Si O O O O O Si O O Si Si Si Si Si O O O O O O Si Si O O O Si Si Si Si O O O O O O Si Si O O O O Hf O O Hf Hf O O Hf O O O O O Hf Hf O O Hf Hf O O Hf O O O O O Hf O O O Hf Hf Hf O O Hf O O O Hf O O O O O O O O Hf O Hf Hf Hf Hf O O O O O O O O Hf Hf Hf Hf O O O O O O O O O Mo O Mo O O O O O O Mo O Mo Mo Mo Pb O O O O O O Pb", "tags": "1001111100110100100000001010110110011001000101000001100100111100111110012212212222211111122211212111212122211212122211221122112121112212122211111111111111111111111111111111", "positions_angstrom": [[5.248, 5.201, 9.622], [6.033, 1.217, 6.057], [3.886, 8.082, 8.373], [3.212, 4.434, 11.585], [1.987, 0.72, 12.091], [0.121, 6.556, 11.397], [9.935, 0.872, 9.533], [6.458, 4.289, 10.226], [4.447, 2.524, 7.784], [1.002, 2.716, 5.021], [3.833, 4.521, 10.057], [8.075, 2.298, 11.091], [8.086, 0.843, 7.743], [1.344, 7.929, 9.425], [3.244, 1.565, 8.314], [6.092, 9.52, 7.59], [1.66, 4.749, 11.64], [9.304, 9.105, 7.792], [6.905, 5.936, 5.786], [1.547, 9.244, 5.624], [5.449, 5.414, 8.036], [9.769, 4.477, 8.253], [0.288, 3.91, 7.153], [2.596, 6.413, 5.747], [6.812, 10.048, 12.364], [10.462, 9.365, 5.345], [8.164, 9.568, 10.001], [6.982, 0.121, 6.76], [4.06, 5.558, 12.449], [5.236, 6.637, 10.418], [2.14, 1.703, 5.635], [0.093, 3.052, 11.016], [4.268, 6.997, 11.7], [4.805, 9.402, 8.56], [7.857, 9.764, 5.691], [8.693, 3.474, 8.952], [2.756, 7.509, 11.452], [8.753, 5.523, 7.563], [1.642, 5.239, 5.149], [3.237, 1.506, 11.466], [5.622, 3.816, 5.885], [9.032, 7.354, 5.728], [8.516, 5.862, 5.999], [9.655, 1.772, 10.868], [4.952, 2.414, 6.233], [0.687, 10.404, 12.49], [9.152, 8.893, 6.157], [4.192, 6.049, 5.728], [2.104, 0.169, 5.083], [2.278, 7.878, 5.042], [9.487, 4.816, 5.138], [2.95, 1.748, 9.891], [0.57, 8.985, 11.733], [5.515, 5.344, 6.4], [2.284, 7.912, 8.125], [5.318, 9.476, 10.081], [2.138, 6.531, 7.302], [2.01, 1.713, 7.271], [8.883, 10.334, 8.796], [1.221, 7.651, 11.005], [0.11, 4.824, 10.986], [7.982, 3.8, 10.383], [3.814, 0.082, 8.151], [1.738, 9.137, 7.228], [0.241, 5.08, 9.37], [9.846, 0.751, 12.149], [8.889, 4.854, 11.219], [4.515, 0.583, 11.872], [5.392, 9.716, 11.669], [0.465, 4.179, 5.563], [3.65, 2.209, 5.286], [4.957, 8.301, 12.376], [7.763, 11.214, 24.862], [2.516, 4.203, 24.879], [5.206, 7.89, 19.651], [2.516, 11.207, 24.867], [4.959, 7.7, 24.928], [2.393, 9.362, 20.752], [6.388, 4.203, 23.388], [10.203, 4.206, 24.925], [7.763, 4.21, 24.856], [1.143, 11.208, 23.396], [10.205, 7.71, 24.919], [1.46, 9.728, 18.869], [10.48, 2.454, 14.753], [6.634, 11.25, 21.249], [6.726, 4.102, 21.157], [5.156, 4.102, 19.491], [8.116, 9.248, 20.83], [2.515, 7.71, 24.878], [4.959, 4.198, 24.923], [1.145, 4.209, 23.404], [7.61, 6.021, 20.764], [5.572, 5.969, 19.993], [10.528, 5.957, 23.11], [5.329, 11.085, 19.65], [2.552, 9.455, 22.916], [9.149, 4.908, 20.375], [3.238, 6.436, 16.795], [3.252, 7.833, 19.334], [7.8, 9.457, 22.911], [1.98, 7.775, 17.706], [10.526, 9.459, 23.104], [1.312, 7.773, 21.297], [2.555, 5.96, 22.923], [9.058, 9.458, 24.493], [3.807, 2.45, 24.501], [10.795, 6.062, 20.58], [9.162, 7.526, 20.955], [7.801, 5.965, 22.907], [10.172, 11.27, 19.106], [4.958, 11.2, 24.926], [8.933, 2.245, 19.057], [10.204, 11.208, 24.919], [9.054, 2.458, 24.49], [7.798, 2.458, 22.904], [0.632, 10.192, 14.11], [9.157, 10.975, 20.856], [10.527, 2.461, 23.106], [5.272, 2.451, 23.104], [1.386, 11.154, 21.259], [8.541, 7.724, 16.365], [5.277, 5.954, 23.113], [3.807, 9.45, 24.501], [6.699, 9.667, 16.573], [2.576, 11.204, 17.851], [9.055, 5.957, 24.493], [7.841, 2.371, 20.684], [6.389, 11.204, 23.393], [1.154, 4.256, 21.208], [6.58, 9.482, 19.282], [0.576, 7.519, 16.292], [2.551, 2.462, 22.916], [5.275, 9.451, 23.11], [0.885, 6.481, 18.794], [7.765, 7.709, 24.872], [1.124, 4.668, 16.206], [1.146, 7.708, 23.401], [6.394, 7.704, 23.398], [3.81, 5.951, 24.506], [2.19, 2.569, 20.744], [4.66, 10.87, 17.706], [8.997, 9.494, 18.581], [6.016, 6.019, 15.054], [3.414, 1.163, 19.684], [6.236, 2.394, 19.306], [3.966, 4.349, 15.475], [3.379, 3.916, 18.195], [2.526, 2.099, 16.308], [9.004, 5.256, 17.121], [7.737, 8.484, 17.665], [10.651, 11.109, 16.958], [5.085, 6.218, 16.44], [3.521, 2.938, 12.158], [9.561, 5.777, 14.466], [3.877, 3.562, 20.776], [6.558, 7.862, 21.303], [8.452, 11.097, 14.947], [4.404, 9.531, 20.679], [10.134, 5.928, 16.05], [4.711, 8.168, 15.256], [4.871, 9.697, 16.051], [10.16, 0.854, 15.226], [2.714, 3.867, 16.549], [6.822, 1.479, 13.427], [7.683, 7.155, 18.883], [5.662, 4.964, 17.535], [2.965, 9.486, 16.687], [4.931, 10.885, 14.811], [1.246, 2.034, 18.934], [5.622, 7.684, 17.585], [8.377, 8.212, 11.619]]}, "run_times": ["melt and quench of 2 cells with the learned potential PET-MAD, 64 runs (172 atoms): 2,298 to 9,386 s each on 4 vCPUs (AMD EPYC, Intel Xeon).", "r²SCAN relaxation, 128 runs (172 atoms): 112 to 1,208 s each on 16 vCPUs (AMD EPYC, Intel Xeon).", "HSE06 single point, 4 runs (172 atoms): 526 to 946 s each on 16 vCPUs (AMD EPYC, Intel Xeon)."]}